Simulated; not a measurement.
{"material": "amorphous SiO₂/largely crystalline HfO₂ with an oxide layer of 75% Nb and 25% B", "family": "dipole layers between amorphous silica and largely crystalline hafnia", "design": {"dopant": "Nb", "codopant": "B", "share": 25}, "added_cations_1e14_per_cm2": {"B": 1.81, "Nb": 5.44}, "method": "Learned potentials made this structure. NEP89 quenched the two films, and PET-MAD relaxed them, and then, with every mass set to 25 u, melted the middle of the stack at 5000 K, held it at 3200 K for 4.5 ps, cooled it to 1400 K in 9 ps and then to 100 K, and relaxed it. r²SCAN at 500 eV (PAW, Γ point, dipole correction) then relaxed it for up to 12 steps, towards 0.12 eV/Å. Atoms tagged 0 stayed where the potentials put them, and those tagged 2 moved as one body. The undoped stacks' and crystalline oxides' values were calculated beforehand in the DFT code, with the same PAW files. A threshold shift is the vacuum step of a blank, which is the same stack with a layer of HfO₂, less this stack's.", "check_against_measurements": "This method missed its check: for six elements, differences between mean shifts were 0.32 V off, where 0.25 was allowed and predicting no change gives 0.44. That supports a large change's direction, and not its size. The other quantities are unchecked. No measured shift was compared for B. No measured shift was compared for Nb.", "limits": "There is no silicon channel, gate metal or fixed charge, and the layer was put at the interface by hand. The potentials have no explicit long-range electrostatics. PET-MAD's energies favour large dipoles more than r²SCAN's do, so it probably exaggerates differences between layers. The slab's free faces can set its gap. The melt's height is fixed by an assumed volume for each oxide, which the added thickness mostly repeats.", "note": "This is one small glass. Its step scatters from glass to glass by 0.6 to 1.2 V, depending on the layer, so only the mean of many is a prediction. A state's shares are as the DFT code divides it among the atoms, and another division would give other shares.", "zero_of_the_shifts": "The blank only adds HfO₂ to HfO₂, which should shift nothing, yet its vacuum step lies 0.26 ± 0.05 V from that of the stack with no layer, for an unknown cause. So the zero of these shifts is unsure by about that much, and those from the blank were mostly more negative than the measured ones. This layer's mean shift is negative from the blank and positive from the stack with no layer, so the calculation doesn't show which way it moves a threshold.", "threshold_shift_of_all_cells_V": {"mean": -0.247, "standard_error": 0.063, "cells": 122, "mean_from_the_stack_with_no_layer": 0.011}, "r2SCAN": {"vacuum_step_hafnia_less_silica_eV": -0.815, "slab_gap_eV": 2.81, "highest_filled_state_shares": {"O": 0.95, "Si": 0.0, "Hf": 0.05, "B": 0.0, "Nb": 0.0}, "lowest_empty_state_shares": {"O": 0.36, "Si": 0.01, "Hf": 0.04, "B": 0.01, "Nb": 0.58}, "threshold_shift_V": -0.153, "largest_force_left_eV_per_angstrom": 0.067, "dopants": {"B": {"effective_coordination_number": 2.99, "oxygen_bond_angstrom": 1.374, "share_of_its_oxygens_on_Si": 0.67, "share_of_its_oxygens_on_Hf": 0.0}, "Nb": {"effective_coordination_number": 4.68, "oxygen_bond_angstrom": 1.923, "share_of_its_oxygens_on_Si": 0.26, "share_of_its_oxygens_on_Hf": 0.63}}, "Si_O_Si_bridges": 40, "oxygens_on_one_Si": 16, "O_O_bonds": 0}, "structure_from_the_learned_potentials": {"cell_angstrom": [10.5, 10.5, 30.0], "elements": "O O O Si O O Si O O Si Si Si O O Si Si O Si O Si O Si Si Si O O Si O Si O O O Si Si O O Si O O Si O O Si O O O O O O O O O O Si O Si Si O O Si O O O O O O O O Si O O O O Hf Hf O O O O O O O O Hf Hf O O Hf O O O Hf O O O O Hf Hf O O O O Hf O Hf O O O Hf O Hf Hf O O O O O Hf Hf Hf O O O Hf Hf O O Hf O Hf O O O Hf O Hf O O O O Hf O Hf O O O O O O O B Nb O O Nb B O O O O O Nb Nb O O Nb O O O Nb", "tags": "01101111001111000100001000001101110101111011110100001100111001111000101021211221222121121211111111222211122221221211122112212211122222112112221111111111111111111111111111", "positions_angstrom": [[9.99, 1.163, 5.681], [6.353, 1.638, 10.828], [2.508, 7.204, 12.672], [6.334, 0.602, 7.47], [10.358, 8.467, 9.624], [6.407, 4.695, 16.148], [4.762, 1.312, 11.045], [1.017, 9.142, 11.771], [8.33, 4.993, 8.173], [7.31, 4.896, 9.437], [10.368, 1.658, 9.54], [4.09, 9.097, 9.823], [7.805, 10.098, 11.556], [0.33, 2.833, 10.513], [10.016, 8.405, 8.061], [2.273, 7.023, 7.291], [2.165, 5.665, 6.392], [6.49, 6.293, 12.115], [5.89, 4.426, 8.757], [10.462, 2.546, 6.47], [2.137, 4.033, 8.462], [7.879, 7.685, 6.247], [3.534, 3.83, 11.89], [8.198, 4.75, 6.556], [9.816, 9.944, 7.56], [5.176, 10.099, 6.918], [4.969, 8.501, 7.14], [7.59, 0.715, 6.452], [1.344, 1.813, 15.518], [6.52, 5.815, 10.572], [8.616, 7.689, 7.685], [3.91, 2.659, 10.827], [10.13, 4.222, 10.943], [7.916, 10.099, 13.192], [2.608, 6.528, 8.816], [7.596, 7.472, 12.179], [9.007, 10.452, 6.235], [10.389, 4.113, 12.577], [3.144, 5.029, 10.863], [7.489, 0.607, 10.296], [8.756, 0.924, 13.652], [3.49, 7.952, 6.696], [3.973, 7.908, 12.704], [8.679, 8.829, 13.931], [8.838, 1.366, 9.917], [1.002, 8.793, 14.288], [8.546, 9.016, 5.484], [0.907, 5.602, 16.887], [6.987, 0.029, 8.835], [0.841, 7.789, 7.34], [8.214, 6.169, 5.713], [1.482, 3.083, 6.109], [4.388, 8.532, 11.281], [1.12, 8.004, 12.909], [6.249, 7.796, 6.402], [5.566, 3.624, 7.358], [2.115, 5.202, 9.619], [7.209, 5.386, 13.311], [0.836, 0.427, 9.846], [2.477, 4.132, 6.877], [10.492, 2.224, 8.052], [2.588, 0.837, 15.099], [4.411, 0.192, 9.914], [2.496, 9.014, 9.52], [5.116, 6.768, 12.842], [5.664, 2.043, 7.67], [4.088, 3.887, 6.73], [4.992, 8.235, 8.729], [1.074, 9.386, 10.193], [6.736, 4.058, 6.309], [0.589, 5.349, 10.225], [9.41, 3.754, 6.126], [3.603, 0.4, 22.503], [8.704, 0.349, 20.319], [2.191, 5.657, 22.988], [2.534, 5.59, 21.004], [2.398, 0.105, 18.79], [8.812, 2.158, 24.467], [8.814, 9.154, 24.468], [9.812, 8.107, 19.519], [1.076, 0.407, 22.702], [6.327, 3.908, 22.703], [0.754, 9.158, 24.514], [6.105, 2.188, 19.252], [10.107, 0.406, 24.094], [0.242, 0.838, 16.289], [1.654, 2.886, 16.702], [2.192, 9.157, 22.988], [7.242, 6.395, 18.11], [8.812, 5.658, 24.47], [4.7, 3.494, 18.669], [8.325, 5.118, 17.007], [7.27, 3.873, 18.718], [4.658, 9.033, 20.028], [9.418, 3.345, 16.762], [6.948, 8.861, 18.272], [3.598, 7.244, 20.389], [4.749, 0.389, 14.422], [8.855, 7.401, 22.51], [3.562, 9.155, 24.461], [8.855, 0.402, 22.511], [0.753, 2.158, 24.515], [1.106, 9.113, 19.065], [2.235, 9.136, 20.872], [5.392, 5.346, 18.116], [6.328, 0.409, 22.702], [3.602, 3.904, 22.504], [1.074, 3.907, 22.7], [4.855, 7.407, 24.089], [4.942, 2.128, 20.806], [7.443, 9.158, 22.995], [2.19, 2.158, 22.987], [4.872, 5.667, 20.042], [6.001, 2.157, 24.516], [4.492, 7.374, 18.056], [2.235, 3.492, 12.804], [7.621, 9.274, 20.797], [4.855, 0.406, 24.088], [10.107, 3.906, 24.094], [3.53, 3.814, 20.433], [2.423, 2.123, 20.877], [1.077, 7.406, 22.701], [6.328, 7.408, 22.704], [8.683, 4.045, 20.189], [4.855, 3.907, 24.088], [6.002, 5.657, 24.516], [3.696, 5.198, 17.052], [2.402, 9.254, 15.554], [8.76, 6.246, 15.414], [7.442, 2.158, 22.994], [3.56, 2.155, 24.458], [3.562, 5.658, 24.459], [0.755, 5.656, 24.514], [10.107, 7.406, 24.093], [5.189, 2.346, 15.014], [8.031, 7.536, 19.725], [3.604, 7.403, 22.503], [7.755, 2.172, 20.795], [7.825, 5.756, 20.794], [8.852, 3.905, 22.511], [7.442, 5.658, 22.996], [6.002, 9.159, 24.515], [3.563, 0.432, 20.33], [5.042, 0.593, 18.698], [7.783, 1.008, 18.574], [7.688, 2.917, 14.278], [10.403, 6.893, 12.88], [6.509, 10.208, 13.96], [8.126, 1.28, 15.952], [10.091, 0.122, 18.894], [8.226, 1.69, 14.646], [6.065, 3.832, 14.436], [1.443, 8.615, 17.135], [4.456, 0.898, 12.56], [8.715, 6.979, 13.672], [0.923, 3.411, 13.191], [0.642, 2.614, 14.28], [9.982, 2.684, 19.089], [1.979, 4.093, 19.123], [4.489, 9.749, 16.331], [4.807, 4.083, 12.921], [2.514, 6.602, 17.165], [0.682, 3.994, 17.927], [9.597, 5.166, 18.707], [8.546, 4.354, 10.512], [9.335, 1.492, 17.449], [3.021, 7.326, 15.573], [2.119, 7.235, 19.029], [3.852, 9.082, 13.83], [5.207, 9.217, 18.088]]}, "structure_after_r2SCAN": {"cell_angstrom": [10.5, 10.5, 30.0], "elements": "O O O Si O O Si O O Si Si Si O O Si Si O Si O Si O Si Si Si O O Si O Si O O O Si Si O O Si O O Si O O Si O O O O O O O O O O Si O Si Si O O Si O O O O O O O O Si O O O O Hf Hf O O O O O O O O Hf Hf O O Hf O O O Hf O O O O Hf Hf O O O O Hf O Hf O O O Hf O Hf Hf O O O O O Hf Hf Hf O O O Hf Hf O O Hf O Hf O O O Hf O Hf O O O O Hf O Hf O O O O O O O B Nb O O Nb B O O O O O Nb Nb O O Nb O O O Nb", "tags": "01101111001111000100001000001101110101111011110100001100111001111000101021211221222121121211111111222211122221221211122112212211122222112112221111111111111111111111111111", "positions_angstrom": [[9.99, 1.163, 5.681], [6.358, 1.648, 10.8], [2.466, 7.182, 12.548], [6.334, 0.602, 7.47], [10.362, 8.482, 9.622], [6.505, 4.66, 15.954], [4.761, 1.319, 10.959], [1.059, 9.222, 11.733], [8.33, 4.993, 8.173], [7.31, 4.896, 9.437], [10.368, 1.682, 9.54], [4.085, 9.101, 9.795], [7.822, 10.049, 11.438], [0.336, 2.856, 10.512], [10.016, 8.405, 8.061], [2.273, 7.023, 7.291], [2.165, 5.665, 6.392], [6.443, 6.325, 12.074], [5.89, 4.426, 8.757], [10.462, 2.546, 6.47], [2.137, 4.033, 8.462], [7.879, 7.685, 6.247], [3.551, 3.806, 11.799], [8.198, 4.75, 6.556], [9.816, 9.944, 7.56], [5.176, 10.099, 6.918], [4.969, 8.501, 7.14], [7.59, 0.715, 6.452], [1.382, 1.748, 15.314], [6.537, 5.862, 10.529], [8.616, 7.689, 7.685], [3.894, 2.653, 10.707], [10.13, 4.252, 10.916], [7.941, 10.081, 13.067], [2.608, 6.528, 8.816], [7.466, 7.572, 12.177], [9.007, 10.452, 6.235], [10.435, 4.176, 12.535], [3.148, 5.034, 10.823], [7.499, 0.624, 10.262], [8.779, 0.934, 13.42], [3.49, 7.952, 6.696], [3.931, 7.878, 12.634], [8.74, 8.864, 13.839], [8.832, 1.416, 9.9], [0.998, 8.734, 14.204], [8.546, 9.016, 5.484], [0.97, 5.512, 16.573], [6.987, 0.029, 8.835], [0.841, 7.789, 7.34], [8.214, 6.169, 5.713], [1.482, 3.083, 6.109], [4.404, 8.509, 11.233], [1.099, 8.01, 12.795], [6.249, 7.796, 6.402], [5.566, 3.624, 7.358], [2.104, 5.206, 9.6], [7.222, 5.409, 13.213], [0.845, 0.454, 9.806], [2.477, 4.132, 6.877], [10.492, 2.224, 8.052], [2.639, 0.807, 14.9], [4.421, 0.188, 9.845], [2.497, 9.026, 9.473], [5.046, 6.715, 12.811], [5.664, 2.043, 7.67], [4.088, 3.887, 6.73], [4.992, 8.235, 8.729], [1.086, 9.418, 10.152], [6.736, 4.058, 6.309], [0.573, 5.368, 10.169], [9.41, 3.754, 6.126], [3.664, 0.362, 22.205], [8.778, 0.294, 20.058], [2.252, 5.619, 22.69], [2.603, 5.549, 20.713], [2.546, -0.06, 18.395], [8.873, 2.12, 24.169], [8.875, 9.116, 24.17], [9.855, 8.069, 19.267], [1.137, 0.369, 22.404], [6.388, 3.87, 22.405], [0.815, 9.12, 24.216], [6.184, 2.147, 18.982], [10.168, 0.368, 23.796], [0.312, 0.728, 16.055], [1.726, 2.795, 16.497], [2.253, 9.119, 22.69], [7.324, 6.344, 17.886], [8.874, 5.62, 24.172], [4.789, 3.448, 18.374], [8.429, 5.077, 16.798], [7.378, 3.818, 18.45], [4.74, 8.976, 19.796], [9.511, 3.298, 16.517], [7.02, 8.806, 18.0], [3.697, 7.171, 20.106], [4.768, 0.352, 14.296], [8.916, 7.363, 22.212], [3.623, 9.117, 24.163], [8.916, 0.364, 22.213], [0.814, 2.12, 24.217], [1.151, 9.034, 18.805], [2.284, 9.131, 20.577], [5.47, 5.303, 17.832], [6.389, 0.371, 22.404], [3.663, 3.866, 22.206], [1.135, 3.869, 22.402], [4.916, 7.369, 23.791], [5.014, 2.107, 20.527], [7.504, 9.12, 22.697], [2.251, 2.12, 22.689], [4.954, 5.589, 19.785], [6.062, 2.119, 24.218], [4.573, 7.296, 17.843], [2.274, 3.487, 12.742], [7.672, 9.239, 20.517], [4.916, 0.368, 23.79], [10.168, 3.868, 23.796], [3.625, 3.775, 20.141], [2.479, 2.075, 20.54], [1.138, 7.368, 22.403], [6.389, 7.37, 22.406], [8.769, 3.993, 19.936], [4.916, 3.869, 23.79], [6.063, 5.618, 24.218], [3.798, 5.165, 16.717], [2.373, 9.265, 15.46], [8.835, 6.279, 15.258], [7.503, 2.12, 22.696], [3.621, 2.117, 24.16], [3.623, 5.62, 24.161], [0.816, 5.618, 24.216], [10.168, 7.368, 23.795], [5.299, 2.297, 14.883], [8.086, 7.486, 19.491], [3.665, 7.365, 22.205], [7.822, 2.125, 20.513], [7.886, 5.689, 20.519], [8.913, 3.867, 22.213], [7.504, 5.62, 22.698], [6.063, 9.121, 24.217], [3.607, 0.387, 20.015], [5.14, 0.538, 18.468], [7.885, 0.955, 18.304], [7.774, 2.945, 14.06], [10.356, 6.946, 12.654], [6.531, 10.193, 13.818], [8.197, 1.272, 15.718], [10.208, 0.105, 18.684], [8.29, 1.709, 14.423], [6.125, 3.793, 14.266], [1.333, 8.453, 16.902], [4.426, 0.903, 12.46], [8.716, 7.021, 13.55], [0.953, 3.414, 13.093], [0.641, 2.544, 14.108], [10.085, 2.642, 18.834], [2.117, 4.135, 18.802], [4.525, 9.706, 16.148], [4.86, 4.033, 12.77], [2.564, 6.524, 16.92], [0.766, 3.954, 17.678], [9.702, 5.128, 18.468], [8.542, 4.364, 10.51], [9.414, 1.455, 17.21], [3.096, 7.365, 15.407], [2.204, 7.181, 18.764], [3.807, 9.084, 13.709], [5.274, 9.154, 17.866]]}, "run_times": ["melt and quench of 2 cells with the learned potential PET-MAD, 64 runs (170 atoms): 2,084 to 5,626 s each on 4 vCPUs (AMD EPYC, Intel Xeon).", "r²SCAN relaxation, 126 runs (170 atoms): 123 to 1,141 s each on 16 vCPUs (AMD EPYC, Intel Xeon).", "HSE06 single point, 4 runs (170 atoms): 560 to 1,243 s each on 16 vCPUs (Intel Xeon)."]}